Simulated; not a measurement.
{"formula": "ZnMnIn2F6", "space_group": "Fm-3m", "property": "infrared spectrum", "method": {"name": "r²SCAN+U (U = 1.7 eV on Mn), from the harmonic vibrations at Γ and the Born charges, with those charges from Berry phases, and with the electronic permittivity in HSE06", "program": "dft", "known_error": "In our tests of r²SCAN on 200 measured infrared and Raman lines of 41 crystals, half of the frequencies were within 1.6% and nine in ten within 7%, soft ones worst, but no intensity was compared with a measurement; none of those tests was on a magnet."}, "notes": ["In our tests HSE06's electronic permittivity was 5% below the measured one in MnO, and 7 to 25% below PBEsol+U's in four oxides.", "By symmetry, the optical modes are A1g + Eg + 2T2g, seen in Raman spectra alone; 4T1u, seen in infrared spectra alone; and T1g + T2u, seen in neither.", "Only a few kinds of bond are examined in naming a mode's motion, so it may also stretch others.", "The magnetic order has less symmetry than the atoms, and the modes are averaged over its domains, so any splitting that it causes is left out.", "The lines are at their harmonic, transverse frequencies, and a negative one is imaginary. Stability away from Γ wasn't calculated. Intensities are areas, averaged over directions and for a mole of the formula as it's written. A relative one has the largest as 100, and is null where symmetry forbids the line. Only the main shares of the kinetic energy are given.", "The remaining notes are on the crystal's structure and ground state.", "In our tests on five chlorides and bromides, the gap in r²SCAN with a U was up to 1.5 eV too narrow. We have tested no fluoride, whose gap may be several eV too narrow.", "r²SCAN+U can choose the wrong magnetic order, or give one to a crystal that really has none."], "caution": "Some of these results are doubtful; see the notes after them.", "structure": {"cell": {"a": 8.356}, "sites": [["Zn", "4a", 0, 0, 0], ["Mn", "4b", 0.5, 0.5, 0.5], ["In", "8c", 0.25, 0.25, 0.25], ["F", "24e", 0.2451, 0, 0]], "relaxed_in": "r²SCAN+U (U = 1.7 eV on Mn)", "starting_structure": "a calculated one from the Alexandria database"}, "values": {"infrared_active_lines": 4, "strongest_line_cm-1": null, "as_calculated_for_the_unstable_structure": {"strongest_line_cm-1": null, "its_intensity_km_per_mol": null, "total_intensity_km_per_mol": 3093, "highest_polar_longitudinal_frequency_cm-1": 426, "lines": [{"frequency_cm-1": -42, "symmetry": "T1u", "relative_intensity": 100, "raman_active": false, "kinetic_energy": "F 55%, In 41%"}, {"frequency_cm-1": 32, "symmetry": "T2g", "relative_intensity": null, "raman_active": true, "kinetic_energy": "In 87%"}, {"frequency_cm-1": 63, "symmetry": "T1g", "relative_intensity": null, "raman_active": false, "kinetic_energy": "F 100%"}, {"frequency_cm-1": 136, "symmetry": "T2u", "relative_intensity": null, "raman_active": false, "kinetic_energy": "F 100%"}, {"frequency_cm-1": 138, "symmetry": "T2g", "relative_intensity": null, "raman_active": true, "kinetic_energy": "F 87%"}, {"frequency_cm-1": 142, "symmetry": "T1u", "relative_intensity": 65, "raman_active": false, "kinetic_energy": "F 34%, Zn 30%, Mn 27%"}, {"frequency_cm-1": 226, "symmetry": "T1u", "relative_intensity": 0, "raman_active": false, "kinetic_energy": "Mn 51%, Zn 49%"}, {"frequency_cm-1": 264, "symmetry": "Eg", "relative_intensity": null, "raman_active": true, "kinetic_energy": "F 100%", "motion": "stretches Zn–F and Mn–F"}, {"frequency_cm-1": 371, "symmetry": "T1u", "relative_intensity": 50, "raman_active": false, "kinetic_energy": "F 86%", "motion": "stretches Mn–F and Zn–F"}, {"frequency_cm-1": 475, "symmetry": "A1g", "relative_intensity": null, "raman_active": true, "kinetic_energy": "F 100%", "motion": "stretches Zn–F and Mn–F"}]}}, "ground_state": {"method": "r²SCAN+U", "program": "dft", "energy_above_hull_meV_per_atom": 62, "magnetic_order": "antiferromagnetic"}, "notes_on_the_results": {"notes": ["The mode at 42i cm⁻¹ would give the strongest line if its frequency were real. No line or strength counts as a value, since the structure is unstable.", "The Born charges, as means over directions and each element's atoms, are 2.50 for Zn, 2.59 for Mn, 2.12 for In and −1.55 for F.", "An imaginary frequency means that in r²SCAN+U the crystal would distort along that vibration. Moving the atoms along the vibration at 42i cm⁻¹ would lower the space group to I4mm, R3m or Imm2, or further, depending on how its components are combined."]}, "run_times": {"this_property": ["r²SCAN+U finite-difference Γ-point phonons with their ground state (20 atoms, 36 k-points, spin-polarised): 38 s on 16 vCPUs (AMD EPYC).", "r²SCAN+U single point with Berry-phase polarisation, 10 runs (20 atoms, 48 k-points, spin-polarised): 25 to 58 s each on 4 vCPUs (Intel Xeon), summing to 7.2 min.", "r²SCAN+U single point with Berry-phase polarisation, 3 runs (20 atoms, 48 k-points, spin-polarised): 6 to 26 s each on 16 vCPUs, summing to 41 s.", "HSE06 single point (20 atoms, 8 k-points, spin-polarised): 7 s on 16 vCPUs (AMD EPYC).", "HSE06 DFPT permittivity and Born charges with their ground state (20 atoms, 8 k-points, further k-points of its own for the field's response, spin-polarised): 2.3 min on 16 vCPUs (AMD EPYC).", "Together these used 88 vCPU-minutes."]}}